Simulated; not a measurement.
{"formula": "PdCuAu2", "space_group": "P4/mmm", "property": "Bader charges", "method": {"name": "r²SCAN, with Bader's analysis of the density", "program": "our DFT code", "known_error": "In our tests on over 100 crystals, our DFT code's and VASP's mean charges of an element differed by 0.01 e in the median, and by about 0.3 e at most, in perchlorates, where our DFT code's match a calculation with all the electrons."}, "notes": ["A Bader charge is not an oxidation state: in a salt it's usually smaller, and in an alloy it also counts how the atoms share the space.", "Our own script averages the atoms' charges, and gives any maximum of the density on a bond between two like atoms of a non-metal or metalloid to those atoms.", "Electrons between the atoms, as in an electride, count as an atom's unless the density has a maximum there.", "The values leave out spin–orbit coupling."], "caution": "The crystal's structure or ground state is in some doubt; see the notes after the results.", "structure": {"cell": {"a": 3.959, "c": 3.941}, "sites": [["Pd", "1a", 0, 0, 0], ["Cu", "1c", 0.5, 0.5, 0], ["Au", "2e", 0, 0.5, 0.5]], "relaxed_in": "r²SCAN", "starting_structure": "a calculated one from the Alexandria database"}, "values": {"mean_charges_e": {"Pd": -0.03, "Cu": 0.41, "Au": -0.19}, "mean_basin_volumes_Å3": {"Pd": 15.4, "Cu": 11.3, "Au": 17.6}}, "ground_state": {"method": "r²SCAN", "program": "our DFT code", "energy_above_hull_meV_per_atom": 14, "magnetic_order": "none"}, "notes_on_the_results": {"notes": ["The remaining notes are on the crystal's structure and ground state.", "Learned potentials relaxed some other structures of this formula and put them higher, and DFT didn't calculate them, so one may still be lower."]}, "run_times": {"this_property": ["Our DFT code, r²SCAN single point with Bader charges (4 atoms, 3,380 k-points): 20 s on 4 vCPUs (AMD EPYC)."]}}